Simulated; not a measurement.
{"material": "amorphous Sb₄₃Ag₇Se₅₀", "nominal_atomic_percent": {"Ag": 7.0, "Sb": 43.0, "Se": 50.0}, "how_its_cells_were_made": "The learned potential PET-MAD-S 1.6 cooled 6 melts of about 100 atoms (starting temperature 1000 to 1100 K) at 8.1 to 8.8 K/ps, under 1 GPa and with its pressure corrected to DFT's, to 45% of their starting temperature, and then to 300 K in a few ps. VASP, in r²SCAN+rVV10 without spin, then relaxed each glass's atoms and volume at 0 K. The melts were cooled under a load, which was chosen to bring six trial glasses near their measured densities. So fast a quench leaves more disorder than a real glass has, and the composition may really crystallise or unmix.", "cell": "Number 2 of 6. One cell's values scatter about the glass's.", "atoms_in_the_cell": {"Ag": 7, "Sb": 43, "Se": 50}, "structure": {"method": "A learned potential's quench, last relaxed in r²SCAN+rVV10 by our DFT code.", "cubic_cell_side_angstrom": 14.336, "positions_angstrom": {"Ag": [[8.44, 9.75, 13.17], [2.9, 3.61, 0.43], [8.69, 9.15, 6.73], [12.62, 9.74, 10.75], [7.58, 5.45, 14.29], [9.22, 4.78, 6.34], [12.43, 3.02, 4.98]], "Sb": [[12.89, 4.0, 13.1], [10.19, 13.34, 12.7], [3.09, 1.65, 7.72], [7.46, 10.99, 3.06], [5.98, 9.36, 11.09], [1.23, 8.2, 13.08], [3.64, 12.08, 1.14], [5.5, 4.53, 8.11], [8.21, 8.12, 1.59], [9.24, 12.79, 6.04], [5.11, 12.1, 11.54], [11.89, 6.27, 8.69], [5.64, 13.01, 4.45], [10.14, 4.73, 2.09], [7.75, 10.47, 9.02], [7.65, 6.47, 4.23], [12.85, 10.84, 0.2], [11.96, 13.09, 9.11], [14.12, 6.92, 5.77], [8.79, 7.39, 10.63], [2.66, 3.81, 11.29], [2.29, 10.35, 6.03], [10.97, 8.56, 4.87], [3.84, 1.12, 11.23], [7.51, 1.89, 2.53], [8.52, 3.78, 10.55], [11.37, 0.94, 0.23], [6.49, 11.52, 13.98], [10.14, 0.96, 8.34], [13.08, 13.35, 5.34], [0.65, 0.51, 2.13], [5.27, 5.03, 11.37], [3.63, 4.47, 4.6], [4.96, 5.39, 14.2], [13.64, 2.39, 9.35], [3.96, 12.59, 8.34], [13.53, 6.03, 1.88], [1.6, 8.43, 9.22], [0.97, 3.51, 7.23], [3.42, 7.99, 2.02], [7.65, 14.14, 13.83], [1.33, 12.71, 12.72], [7.47, 13.14, 10.08]], "Se": [[1.52, 12.53, 2.83], [3.57, 1.24, 13.73], [4.92, 2.68, 6.14], [2.33, 7.8, 6.63], [5.71, 5.19, 3.09], [12.56, 3.58, 2.26], [9.36, 7.25, 13.75], [13.81, 4.67, 10.71], [2.4, 4.99, 8.84], [8.87, 14.11, 1.8], [11.7, 2.99, 7.67], [11.18, 11.43, 7.29], [12.69, 13.58, 1.7], [9.7, 9.9, 10.7], [1.0, 5.82, 3.71], [4.32, 10.28, 2.93], [13.17, 12.09, 12.24], [10.26, 1.83, 10.85], [8.98, 3.3, 0.3], [4.39, 7.97, 13.97], [3.06, 2.7, 2.92], [0.07, 1.18, 4.64], [13.96, 13.99, 7.71], [6.17, 14.02, 8.04], [9.37, 6.95, 8.05], [2.88, 13.87, 6.27], [4.16, 7.86, 10.04], [6.93, 9.03, 4.83], [10.3, 11.35, 0.12], [1.12, 8.94, 1.23], [7.91, 3.2, 8.07], [5.87, 6.55, 6.78], [7.32, 0.58, 4.92], [13.52, 9.16, 4.59], [0.72, 5.12, 14.26], [1.57, 14.06, 10.57], [2.22, 10.37, 11.85], [1.3, 10.9, 8.39], [9.24, 3.21, 4.03], [12.99, 8.58, 8.46], [4.76, 10.57, 6.91], [11.05, 6.27, 11.15], [11.44, 5.95, 5.11], [10.72, 8.52, 2.29], [4.95, 14.06, 2.17], [6.53, 2.73, 11.85], [9.88, 11.45, 3.95], [13.54, 1.53, 13.04], [10.87, 0.38, 5.34], [12.93, 8.52, 13.12]]}}, "density": {"method": "The volume that VASP's r²SCAN+rVV10 gave after the learned potential's quench.", "known_error": "It was about 4% under the measured density in 32 chalcogenide glasses and films.", "g_per_cm3": 5.6}, "thermal_conductivity": {"method": "Calculated by the harmonic theory of Allen and Feldman, in r²SCAN+rVV10 without spin, by our plane-wave PAW DFT code. That relaxed the cell's atoms again at its volume, to 0.003 eV/Å, and found its force constants by perturbation theory, at 420 eV and Γ. They were interpolated to 4×4×4 wavevectors, with the long-ranged forces of the Born charges. A mode's diffusivity sums its couplings to the others by the heat flux, and we gave that sum's delta function a Gaussian's standard deviation of 0.31 meV, which is four spacings of the lower half of the modes. The modes have Bose–Einstein statistics, and the structure is frozen at every temperature. Anharmonicity, the long free paths of sound waves, any electrons' heat and a film's interfaces are left out.", "known_error": "It usually reads low, and it failed its check on changes. For about 35 chalcogenide glasses and films at room temperature, it gave a median of about 0.75 of the measured value, and 0.6 to 1.15 for eight in ten. Most bulk selenides read about 0.7, as did Ge₂Sb₂Te₅, the best-measured film, while one laboratory's films and two Te-rich glasses mostly read high. It followed the changes among bulk Ge–Ga–Se glasses, but among like tellurides it did worse than assuming none. Other temperatures are unchecked, and many such glasses soften or crystallise below 600 K.", "at_300_k_w_per_m_k": 0.172, "along_x_y_and_z_at_300_k_w_per_m_k": [0.183, 0.162, 0.172], "by_temperature_w_per_m_k": {"100 K": 0.158, "150 K": 0.166, "200 K": 0.17, "250 K": 0.171, "300 K": 0.172, "400 K": 0.173, "500 K": 0.174, "600 K": 0.174}}, "dielectric_response": {"method": "Perturbation theory in r²SCAN+rVV10 by our DFT code, on one shifted k-point, with the ions' part from the harmonic modes at Γ. One soft mode can dominate that part in a cell.", "known_error": "These weren't checked against measurements, and defect levels in a quenched cell's gap can inflate them. In 99 chalcogenide cells the electronic constant was a median 6% above that of a method in VASP, and the static one 9%. In this cell, the program warned that the k-points may be too few for this response.", "electronic_dielectric_constant": 13.4, "static_dielectric_constant": 59.2, "mean_born_charges_e": {"Ag": 1.0, "Sb": 2.35, "Se": -2.16}}, "run_times": ["r²SCAN+rVV10 relaxation, perturbation theory with a field and Allen–Feldman sums in our DFT code (100 atoms): 4,596 s on 16 vCPUs (AMD EPYC)."]}